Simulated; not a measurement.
{"formula": "Ca3Pd2Zn4", "space_group": "C2/m", "property": "electric field gradients and quadrupole couplings", "method": {"name": "r²SCAN", "program": "our DFT code", "known_error": "In our tests on 74 crystals, 83 quadrupole couplings of various elements lay typically 10% from the measured ones, and within 25% four times in five, though small ones can be far off."}, "notes": ["The gradients are for atoms at rest. Vzz is the tensor's principal value of largest size. A coupling is the size of eQVzz/h, for the isotope's tabulated quadrupole moment Q (Stone, IAEA, INDC(NDS)-0833, 2021). A site's number counts its element's sites in the structure's order.", "The gradient at Pd is what is left of large parts that cancel. In our repeats of gradients over 0.3 × 10²¹ V/m² that passed our other checks, our DFT code's and VASP's sizes differed by over a quarter at 3 of 36 sites of Pd and 12 of 55 of Pt."], "caution": "Some of these results are doubtful; see the notes after them.", "structure": {"cell": {"a": 10.364, "b": 4.487, "c": 8.602, "beta": 110.02}, "sites": [["Ca", "2a", 0, 0, 0], ["Ca", "4i", 0.3607, 0, 0.3124], ["Pd", "4i", 0.3439, 0, 0.6821], ["Zn", "4i", 0.1035, 0, 0.427], ["Zn", "4i", 0.2768, 0, 0.939]], "relaxed_in": "r²SCAN", "starting_structure": "a calculated one from the Alexandria database"}, "values": {"sites": {"Ca1": {"Vzz_1e21_V_per_m2": 0.97, "asymmetry": 0.65, "isotope": "43Ca", "quadrupole_coupling_size_MHz": 0.956, "highest_NQR_line_MHz": 0.196}, "Ca2": {"Vzz_1e21_V_per_m2": -0.69, "asymmetry": 0.2, "isotope": "43Ca", "quadrupole_coupling_size_MHz": 0.685, "highest_NQR_line_MHz": 0.146}, "Pd": {"Vzz_1e21_V_per_m2": 3.72, "asymmetry": 0.49, "isotope": "105Pd", "quadrupole_coupling_size_MHz": 59.4, "highest_NQR_line_MHz": 17.1}, "Zn1": {"Vzz_1e21_V_per_m2": -2.97, "asymmetry": 0.37, "Vzz_axis": "along b", "isotope": "67Zn", "quadrupole_coupling_size_MHz": 8.76, "highest_NQR_line_MHz": 2.56}, "Zn2": {"Vzz_1e21_V_per_m2": 8.68, "asymmetry": 0.04, "Vzz_axis": "at 87° to its shortest bond (to Pd)", "isotope": "67Zn", "quadrupole_coupling_size_MHz": 25.6, "highest_NQR_line_MHz": 7.68}}}, "ground_state": {"method": "r²SCAN", "program": "our DFT code", "energy_above_hull_meV_per_atom": 62, "magnetic_order": "none"}, "notes_on_the_results": {"notes": ["At Ca1, Ca2 and Pd, a coarser mesh of k-points may change the gradient by up to a quarter, or by 0.04 × 10²¹ V/m² where it is small."]}, "run_times": {"this_property": ["Our DFT code, r²SCAN single point with electric field gradients, 2 runs (9 atoms): 17 s (960 k-points) and 36 s (2,268 k-points) on 16 vCPUs (AMD EPYC)."]}}